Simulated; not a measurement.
{"formula": "NdRhGe", "space_group": "Pnma", "property": "optical response and colour of a metal", "method": {"name": "r²SCAN", "program": "our DFT code", "known_error": "In our tests on 21 metals, its reflectance near 633 nm missed the measured one by 4 percentage points in the median, but by 19 to 28 in copper, TiN and AuAl₂, and in an earlier test by 38 in VN."}, "notes": ["The spectrum is that of independent particles, without local fields or spin–orbit coupling. The free electrons' damping isn't calculated, but taken as 0.1 eV. The transitions between bands are smeared by 0.1 eV, and their lifetimes, which would smooth peaks and dips, are left out.", "A reflectance is a flat surface's at normal incidence, and the colour is that of its mirror reflection in daylight. They and ε are means over polarisations. The film is free-standing and has that mean ε, and the sunlight is AM1.5G. The sphere is far smaller than the wavelength, and a value for a range is a mean over photon energy.", "The 4f electrons of Nd are held in the core, so every transition from or to them is missing.", "The lowest plasmon is taken as the first energy at which ε₁ rises through zero with an ε₂ under 2, or under 5 if that zero is sharp. The strongest peak of energy loss can lie far higher. Over 8 eV ε₁ often grazes zero, so the plasmon can be many eV wide, and another zero could have counted. Its energy hasn't been tested against measurement.", "The remaining notes are on the crystal's structure and ground state.", "Nd is calculated as trivalent, with its 4f electrons held in the core, so their moment and levels are left out. Its PAW file is pslibrary's, regenerated with an added f projector that was set by agreement with VASP."], "caution": "The crystal's structure or ground state is in some doubt; see the notes after the results.", "structure": {"cell": {"a": 7.293, "b": 4.472, "c": 7.312}, "sites": [["Nd", "4c", 0.0155, 0.25, 0.1846], ["Rh", "4c", 0.3548, 0.25, 0.9294], ["Ge", "4c", 0.1987, 0.25, 0.6063]], "relaxed_in": "r²SCAN", "starting_structure": "a calculated one from the Materials Project"}, "values": {"unscreened_plasma_energy_of_free_electrons_eV": 2.61, "least_unscreened_plasma_energy_over_polarisations_eV": 2.38, "polarisation_of_plasmon_and_onset": "along c", "lowest_plasmon_eV": 15.69, "interband_onset_eV": null, "reflectance_percent": {"450 nm": 46, "550 nm": 47, "633 nm": 45, "650 nm": 44}, "permittivity_at_633_nm": {"ε1": 7.8, "ε2": 16}, "interband_ε2": {"0.5 eV": 43, "0.75 eV": 41, "1 eV": 37, "1.25 eV": 23, "1.5 eV": 18, "2 eV": 17, "3 eV": 14, "5 eV": 10}, "colour_CIELAB": {"L*": 74, "a*": -2, "b*": 1, "C*": 2}, "sunlight_absorbed_by_an_opaque_piece_percent": 49, "daylight_through_a_10_nm_film_percent": 26, "width_of_hyperbolic_range_eV": 0.0, "absorption_of_a_small_sphere_in_water_um2_per_um3": {"400 to 700 nm": 14, "700 to 1350 nm": 6.2}, "mean_interband_ε2_from_800_to_2500_nm": 32}, "ground_state": {"method": "r²SCAN", "program": "our DFT code", "energy_above_hull_meV_per_atom": 7, "magnetic_order_without_4f_moments": "none"}, "notes_on_the_results": {"notes": ["The free electrons' plasma energy is 2.61 eV (2.4 along a, 2.6 along b and 2.8 along c). The plasmon is given for light polarised along c, where the crystal conducts best. That polarisation's ε₁ first rises through zero at 0.39 eV, but with an ε₂ of 73 that is too damped to count as a plasmon. The lowest zero that is sharp, or has little loss, is the plasmon at 15.69 eV.", "For light polarised along c, the ε₂ of the transitions between bands is already over 1 at 0.3 eV, the lowest energy that is looked at, so no onset is given. A clear window, in which it stays under 1 just above the plasmon, is looked for only where the plasmon lies under 5 eV.", "At 633 nm, depending on the polarisation, it reflects 41% along a, 46% along b and 47% along c, a contrast of 6 points.", "The absorption of a small sphere of it in water has no strong, clear peak between 0.5 and 5 eV, but rises to 46 μm² per μm³ by 5 eV. The sphere's plasmon needs ε₁ near −3.5 and a small ε₂.", "From 0.90 eV to 1.56 eV, ε₁ is negative for one polarisation and positive for another, and that is the widest of several such stretches. But to count as hyperbolic it has to be larger in size than ε₂ in both, and no such range is 0.05 eV wide. Within that stretch it comes nearest at 1.16 eV, where ε is −4.2 + 34i along a, 7.7 + 20i along b and −10 + 28i along c.", "The remaining notes are on the crystal's structure and ground state.", "Learned potentials relaxed some other structures of this formula and put them higher, and DFT didn't calculate them, so one may still be lower."]}, "run_times": {"this_property": ["Our DFT code, r²SCAN single point with independent-particle optics (12 atoms, 250 k-points, 109 empty bands): 35 min on 4 vCPUs (AMD EPYC)."]}}